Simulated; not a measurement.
{"formula": "La2Pd3As", "space_group": "Fmmm", "property": "electric field gradients and quadrupole couplings", "method": {"name": "r²SCAN", "program": "dft", "known_error": "In our tests on 74 crystals, 83 quadrupole couplings of various elements lay typically 10% from the measured ones, and within 25% four times in five, though small ones can be far off."}, "notes": ["The gradients are for atoms at rest. Vzz is the tensor's principal value of largest size. A coupling is the size of eQVzz/h, for the isotope's tabulated quadrupole moment Q (Stone, IAEA, INDC(NDS)-0833, 2021). A site's number counts its element's sites in the structure's order."], "caution": "Some of these results are doubtful; see the notes after them.", "values": {"sites": {"La1": {"Vzz_1e21_V_per_m2": 2.55, "asymmetry": 0.08, "isotope": "139La", "quadrupole_coupling_size_MHz": 12.7, "highest_NQR_line_MHz": 2.72}, "La2": {"Vzz_1e21_V_per_m2": -5.13, "asymmetry": 0.9, "isotope": "139La", "quadrupole_coupling_size_MHz": 25.5, "highest_NQR_line_MHz": 5.0}, "Pd1": {"Vzz_1e21_V_per_m2": null}, "Pd2": {"Vzz_1e21_V_per_m2": null}, "As": {"Vzz_1e21_V_per_m2": -7.79, "asymmetry": 0.02, "Vzz_axis": "along a", "isotope": "75As", "quadrupole_coupling_size_MHz": 58.6, "highest_NQR_line_MHz": 29.3}}}, "structure": {"cell": {"a": 7.868, "b": 8.828, "c": 15.636}, "sites": [["La", "8f", 0.25, 0.25, 0.25], ["La", "8g", 0.2477, 0, 0], ["Pd", "8i", 0, 0, 0.1746], ["Pd", "16m", 0, 0.2435, 0.4149], ["As", "8i", 0, 0, 0.3343]], "relaxed_in": "r²SCAN", "starting_structure": "a calculated one from the Alexandria database"}, "ground_state": {"method": "r²SCAN", "program": "dft", "energy_above_hull_meV_per_atom": 126, "magnetic_order": "none"}, "notes_on_the_results": {"notes": ["In 10²¹ V/m², Vzz comes out as −11.4 (asymmetry 0.90) at Pd1 and +13.6 (asymmetry 0.71) at Pd2. That isn't given as a value, since it's what is left of large parts that cancel, on which our codes have disagreed.", "By Löwdin's projections, As's p orbital along the axis of Vzz holds 1.38 electrons, and the two across it 1.23 each on average. These counts move charge from anions to cations, so they compare only between sites with like neighbours, and to about 0.03 electron. In our tests an imbalance of under 0.2 electron followed the gradient poorly.", "At La1 and La2, a coarser mesh of k-points may change the gradient by up to a quarter, or by 0.04 × 10²¹ V/m² where it is small.", "Where the asymmetry is near 1, Vzz's sign and axis say little."]}, "run_times": {"this_property": ["r²SCAN single point with electric field gradients, 2 runs (12 atoms): 15 s (400 k-points) and 23 s (720 k-points) on 16 vCPUs (Intel Xeon).", "r²SCAN single point (12 atoms, 400 k-points): 33 s on 16 vCPUs (Intel Xeon).", "Together these used 19 vCPU-minutes."]}}